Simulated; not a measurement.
{"formula": "C30H18N4O6", "space_group": "P1", "property": "spin–orbit splittings at the band edges", "method": {"name": "r²SCAN with spin–orbit coupling", "program": "dft", "known_error": "In our tests on 11 semiconductors with no atom heavier than tellurium, r²SCAN's split-off energies were typically 5% under the measured ones (in Carrier and Wei, arXiv:cond-mat/0403409), while its gaps are usually too narrow, and its spin splittings have had only one test against measurement (Sakano et al., arXiv:1205.3005)."}, "notes": ["The bands, and so the gap, were made self-consistent with spin–orbit coupling, with no atom moved.", "Coordinates of k are in the reciprocal axes of the conventional cell."], "caution": "The crystal's structure or ground state is in some doubt; see the notes after the results.", "values": {"r²SCAN_gap_without_the_coupling_eV": 1.92, "r²SCAN_gap_with_the_coupling_eV": 1.92, "valence_top_at": "zone-boundary point k = (0, 0, 0.5)", "conduction_bottom_at": "zone-boundary point k = (0, 0.5, −0.5)", "valence_spin_splitting_meV": 0, "valence_spin_splitting_coefficient_α_eV_Å": "under 0.05", "conduction_spin_splitting_meV": 0, "conduction_spin_splitting_coefficient_α_eV_Å": "under 0.05"}, "structure": {"cell": {"a": 7.187, "b": 7.68, "c": 11.658, "alpha": 96.11, "beta": 105.14, "gamma": 107.3}, "sites": [["C", "1a", 0, 0, 0], ["C", "1a", 0.0221, 0.1655, 0.6167], ["C", "1a", 0.104, 0.673, 0.4633], ["C", "1a", 0.1251, 0.1434, 0.2068], ["C", "1a", 0.142, 0.6171, 0.268], ["C", "1a", 0.1689, 0.1699, 0.4519], ["C", "1a", 0.1905, 0.1931, 0.5773], ["C", "1a", 0.2249, 0.7104, 0.3867], ["C", "1a", 0.321, 0.1893, 0.2894], ["C", "1a", 0.342, 0.2035, 0.4106], ["C", "1a", 0.3179, 0.6712, 0.9311], ["C", "1a", 0.3366, 0.5272, 0.9881], ["C", "1a", 0.4288, 0.0057, 0.9276], ["C", "1a", 0.4482, 0.8561, 0.9849], ["C", "1a", 0.488, 0.5622, 0.1007], ["C", "1a", 0.5618, 0.1828, 0.9784], ["C", "1a", 0.6068, 0.891, 0.0969], ["C", "1a", 0.622, 0.7391, 0.153], ["C", "1a", 0.7225, 0.2144, 0.0855], ["C", "1a", 0.7526, 0.0737, 0.1449], ["C", "1a", 0.7983, 0.0851, 0.41], ["C", "1a", 0.7977, 0.7019, 0.8211], ["C", "1a", 0.8015, 0.8749, 0.7939], ["C", "1a", 0.8242, 0.1092, 0.5323], ["C", "1a", 0.8906, 0.6868, 0.9383], ["C", "1a", 0.905, 0.5471, 0.4195], ["C", "1a", 0.9056, 0.0286, 0.8858], ["C", "1a", 0.9444, 0.4857, 0.234], ["C", "1a", 0.949, 0.1082, 0.2408], ["C", "1a", 0.9691, 0.1171, 0.3662], ["H", "1a", 0.0408, 0.1864, 0.7129], ["H", "1a", 0.2253, 0.6387, 0.2028], ["H", "1a", 0.2035, 0.6467, 0.8439], ["H", "1a", 0.2355, 0.3858, 0.9474], ["H", "1a", 0.3431, 0.233, 0.641], ["H", "1a", 0.3101, 0.9769, 0.8417], ["H", "1a", 0.3794, 0.809, 0.4213], ["H", "1a", 0.4526, 0.2172, 0.2564], ["H", "1a", 0.4921, 0.2449, 0.477], ["H", "1a", 0.5005, 0.4484, 0.146], ["H", "1a", 0.5519, 0.2991, 0.9352], ["H", "1a", 0.6465, 0.045, 0.3452], ["H", "1a", 0.6924, 0.0873, 0.5649], ["H", "1a", 0.7417, 0.764, 0.2378], ["H", "1a", 0.7237, 0.8845, 0.7033], ["H", "1a", 0.8085, 0.5219, 0.4779], ["H", "1a", 0.8853, 0.5524, 0.9604], ["H", "1a", 0.9106, 0.1672, 0.8728], ["O", "1a", 0.0738, 0.7326, 0.6536], ["O", "1a", 0.114, 0.1536, 0.0871], ["O", "1a", 0.364, 0.8726, 0.6261], ["O", "1a", 0.6099, 0.5544, 0.6252], ["O", "1a", 0.7177, 0.3893, 0.7498], ["O", "1a", 0.8689, 0.3913, 0.1178], ["N", "1a", 0.1862, 0.7653, 0.5893], ["N", "1a", 0.7017, 0.5381, 0.7259], ["N", "1a", 0.8266, 0.4533, 0.3054], ["N", "1a", 0.9907, 0.8351, 0.0274]], "relaxed_in": "r²SCAN+rVV10", "starting_structure": "a measured one from the Crystallography Open Database"}, "ground_state": {"method": "r²SCAN+rVV10", "program": "dft", "energy_above_hull_meV_per_atom": 361, "magnetic_order": "none"}, "notes_on_the_results": {"notes": ["Without the coupling, neither edge is a threefold level that lies clear of the other bands, so no split-off energy is given.", "Spins at the valence edge: the band's two branches lie within 1 meV of each other. Near the zone-boundary point k = (0, 0, 0.5) they have no splitting that is linear in k, or one with a coefficient under 0.05 eV Å.", "Spins at the conduction edge: the band's two branches lie within 1 meV of each other. Near the zone-boundary point k = (0, 0.5, −0.5) they have no splitting that is linear in k, or one with a coefficient under 0.05 eV Å.", "The remaining notes are on the crystal's structure and ground state.", "Its volume ends 7% smaller than in the measured structure from which it began. The calculation leaves out thermal and zero-point expansion.", "In our tests on crystals of molecules, so narrow a gap in r²SCAN+rVV10 was typically 25 to 40% narrower than HSE06's, which may itself be too narrow."]}, "run_times": {"this_property": ["r²SCAN single point, 2 runs (58 atoms): 19 s (18 k-points) and 51 s (80 k-points) on 16 vCPUs (Intel Xeon).", "r²SCAN single point with band energies, 2 runs (58 atoms, 18 k-points): 41 s (bands at 30 k-points) and 74 s (bands at 80 k-points) on 16 vCPUs (Intel Xeon).", "r²SCAN+SOC single point with band energies (58 atoms, 18 k-points, with a search for the band edges over many further k-points): 3.5 min on 16 vCPUs (Intel Xeon).", "Together these used 1.7 vCPU-hours."]}}